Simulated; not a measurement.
{"formula": "WRuPt4", "space_group": "C2/m", "property": "orbital make-up of the electronic states", "method": {"name": "r²SCAN, with Löwdin's projections of the states", "program": "our DFT code", "known_error": "In our tests on 61 crystals, our DFT code and VASP agreed within 0.05 eV on a centre and 1 point on a share nine times in ten, but another choice of orbitals often changes a share by 10 to 60% of itself, and typically moves a centre by 0.1 eV, or by 0.3 for an early metal's d and 0.7 for a metal's p."}, "notes": ["Our DFT code projects the states on free atoms' orbitals, made orthogonal by Löwdin's method, and our own script averages over energy, so counts and shares are approximate.", "A shell's centre is the mean energy of the middle 80% of its filled states, over all its element's atoms, and its marks are the means around their 10% and 90% points. Its count includes its share of the bonds, so a formally empty shell has one too.", "Energies are from the Fermi level, and states are counted down to −12 eV, or −17 for W 5d. A shell may have gaps between its marks, so its centre is a mean and needn't be a level. Weight in a distant band can pull a mark far out, and the centre too.", "Densities of states are of both spins, and are converged to about 5%, except beside narrow peaks and in dips. Those at the Fermi level are averaged over about 0.1 eV, so beside a steep edge they take in its tail.", "The rest of the states lies in shells that aren't named, such as most elements' outer s, or in no orbital, as between the atoms. Most metals' empty p shells aren't projected on, so their neighbours' counts and shares take in part of that weight.", "These states are calculated without spin–orbit coupling, which would split Pt 5d and W 5d."], "caution": "The crystal's structure or ground state is in some doubt; see the notes after the results.", "structure": {"cell": {"a": 4.798, "b": 8.28, "c": 4.791, "beta": 109.91}, "sites": [["W", "2a", 0, 0, 0], ["Ru", "2d", 0, 0.5, 0.5], ["Pt", "4g", 0, 0.3364, 0], ["Pt", "4h", 0, 0.1626, 0.5]], "relaxed_in": "r²SCAN", "starting_structure": "a calculated one from the Alexandria database"}, "values": {"filled_shells": {"W 5d": {"electrons_per_atom": 4.8, "centre_eV": -3.69, "lower_mark_eV": -6.8, "upper_mark_eV": -0.8}, "Ru 4d": {"electrons_per_atom": 7.2, "centre_eV": -3.0, "lower_mark_eV": -6.3, "upper_mark_eV": -0.6}, "Pt 5d": {"electrons_per_atom": 8.9, "centre_eV": -4.18, "lower_mark_eV": -6.7, "upper_mark_eV": -1.5}}, "states_at_the_fermi_level_per_eV_per_atom": 0.84, "mean_states_per_eV_per_atom_in_ranges_from_the_fermi_level": {"−1.5 to 0 eV": 0.76, "−0.3 to 0 eV": 0.75, "0 to 0.3 eV": 0.98, "0 to 1.5 eV": 0.83}, "shares_at_the_fermi_level_percent": {"Pt 5d": 42, "Ru 4d": 34, "W 5d": 17, "the rest": 8}, "states_at_the_fermi_level_per_eV_per_atom_of_its_element": {"W 5d": 0.86, "Ru 4d": 1.71, "Pt 5d": 0.53}}, "ground_state": {"method": "r²SCAN", "program": "our DFT code", "energy_above_hull_meV_per_atom": 39, "magnetic_order": "ferromagnetic", "kind_of_order_is_decided_in_this_method": false}, "notes_on_the_results": {"notes": ["Within 1.5 eV of the Fermi level the density of states, per eV and atom and averaged over about 0.1 eV, is highest (1.05) at +0.40 eV. Within 1.5 eV of the Fermi level it is lowest (0.56) at +1.00 eV.", "The remaining notes are on the crystal's structure and ground state.", "The magnetic order is undecided, since the lowest states are too close to rank with confidence. DFT often gives a metal weak moments that the real one lacks, so this one's may not be real.", "The ground state leaves out spin–orbit coupling, which is strong on Ru, and can change or remove the moments, and with them the order and any gap.", "A further run with spin–orbit coupling ended with markedly other moments than the ground state's, which may or may not be the coupling's doing."]}, "run_times": {"this_property": ["Our DFT code, r²SCAN single point with density of states, 2 runs (6 atoms, 4,335-point k-mesh for the density of states, spin-polarised): 66 s (648 k-points) and 2.6 min (2,352 k-points) on 16 vCPUs (AMD EPYC)."]}}